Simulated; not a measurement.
{"material": "amorphous SiO₂/largely crystalline HfO₂ with an oxide layer of 75% Ta and 25% Pr", "family": "dipole layers between amorphous silica and largely crystalline hafnia", "design": {"dopant": "Pr", "codopant": "Ta", "share": 75}, "added_cations_1e14_per_cm2": {"Pr": 1.81, "Ta": 5.44}, "method": "Learned potentials made this structure. NEP89 quenched the two films, and PET-MAD relaxed them, and then, with every mass set to 25 u, melted the middle of the stack at 5000 K, held it at 3200 K for 4.5 ps, cooled it to 1400 K in 9 ps and then to 100 K, and relaxed it. r²SCAN in our DFT code at 500 eV (PAW, Γ point, dipole correction) then relaxed it for up to 12 steps, towards 0.12 eV/Å. Atoms tagged 0 stayed where the potentials put them, and those tagged 2 moved as one body. The undoped stacks' and crystalline oxides' values were calculated beforehand in our DFT code, with the same PAW files. A threshold shift is the vacuum step of a blank, which is the same stack with a layer of HfO₂, less this stack's. The learned potential is poor for open 4f shells, so it melted La in place of Pr, and only the DFT relaxation tells the two apart. There Pr is trivalent, with its 4f electrons held in the core, so their levels are left out of the gap.", "check_against_measurements": "This method missed its check: for six elements, differences between mean shifts were 0.32 V off, where 0.25 was allowed and predicting no change gives 0.44. That supports a large change's direction, and not its size. The other quantities are unchecked. No measured shift was compared for Pr.", "limits": "There is no silicon channel, gate metal or fixed charge, and the layer was put at the interface by hand. The potentials have no explicit long-range electrostatics. PET-MAD's energies favour large dipoles more than r²SCAN's do, so it probably exaggerates differences between layers. The slab's free faces can set its gap. The melt's height is fixed by an assumed volume for each oxide, which the added thickness mostly repeats.", "note": "This is one small glass. Its step scatters from glass to glass by 0.6 to 1.2 V, depending on the layer, so only the mean of many is a prediction. A state's shares are as our DFT code divides it among the atoms, and another division would give other shares.", "caution": "Some of these results are doubtful; see the notes after them.", "zero_of_the_shifts": "The blank only adds HfO₂ to HfO₂, which should shift nothing, yet its vacuum step lies 0.26 ± 0.05 V from that of the stack with no layer, for an unknown cause. So the zero of these shifts is unsure by about that much, and those from the blank were mostly more negative than the measured ones. This layer's mean shift is negative from the blank and positive from the stack with no layer, so the calculation doesn't show which way it moves a threshold.", "threshold_shift_of_all_cells_V": {"mean": -0.26, "standard_error": 0.074, "cells": 127, "mean_from_the_stack_with_no_layer": 0.009}, "r2SCAN": {"vacuum_step_hafnia_less_silica_eV": -1.649, "slab_gap_eV": 4.122, "highest_filled_state_shares": {"Si": 0.0, "O": 0.97, "Hf": 0.01, "Ta": 0.02, "Pr": 0.0}, "lowest_empty_state_shares": {"Si": 0.01, "O": 0.37, "Hf": 0.09, "Ta": 0.52, "Pr": 0.01}, "threshold_shift_V": -0.283, "largest_force_left_eV_per_angstrom": 0.292, "dopants": {"Pr": {"effective_coordination_number": 6.61, "oxygen_bond_angstrom": 2.473, "share_of_its_oxygens_on_Si": 0.15, "share_of_its_oxygens_on_Hf": 0.46}, "Ta": {"effective_coordination_number": 4.7, "oxygen_bond_angstrom": 1.931, "share_of_its_oxygens_on_Si": 0.19, "share_of_its_oxygens_on_Hf": 0.5}}, "Si_O_Si_bridges": 45, "oxygens_on_one_Si": 6, "O_O_bonds": 0}, "structure_from_the_learned_potentials": {"cell_angstrom": [10.5, 10.5, 30.0], "elements": "Si O O O O Si Si O O O Si O Si O O Si Si O Si Si O O O O O O O Si O O Si O O O O O O O Si O Si Si O O Si O Si O O O O Si O O O O Si O O O Si O O Si O O Si O O Si Si Si O Hf Hf O O O O O O O O Hf O Hf O O O O O Hf O Hf O Hf O O O O O Hf Hf O O Hf Hf O O O O O Hf Hf O O O O Hf Hf O O O O Hf Hf O O O O Hf Hf O O Hf Hf O Hf Hf O O O Hf O Ta O O O O O Ta Pr O Ta O O O O Pr O Ta O O O O O O Ta O Ta", "tags": "00000101101101110010101010110010110000110110010101101101111000011010010022122212111111222121212112212111221211122211112212211211122222211221221111111111111111111111111111", "positions_angstrom": [[2.89, 8.423, 5.95], [7.888, 6.806, 6.299], [8.286, 2.009, 7.277], [9.665, 8.575, 5.802], [4.387, 8.602, 5.375], [9.208, 2.246, 12.794], [6.776, 9.222, 8.832], [4.186, 3.232, 10.069], [5.052, 1.318, 17.184], [8.072, 8.752, 7.968], [9.163, 9.336, 10.619], [8.873, 3.694, 13.448], [1.938, 3.24, 7.017], [6.366, 1.87, 10.572], [8.645, 6.356, 13.545], [9.34, 6.428, 9.873], [1.843, 8.073, 8.491], [3.144, 2.26, 6.538], [8.034, 7.21, 12.309], [1.388, 6.0, 6.492], [5.384, 2.17, 12.997], [4.971, 0.527, 5.785], [7.835, 10.026, 9.91], [1.742, 9.541, 5.593], [0.175, 5.845, 10.568], [8.966, 5.626, 8.487], [8.139, 6.286, 10.955], [8.778, 4.99, 14.418], [0.643, 9.047, 7.95], [0.4, 2.81, 6.713], [0.201, 1.463, 10.367], [2.182, 4.626, 6.254], [2.092, 7.72, 10.052], [10.399, 1.485, 13.669], [7.006, 9.18, 5.54], [5.868, 2.868, 6.229], [1.496, 6.551, 8.024], [10.315, 5.756, 6.195], [2.747, 8.191, 12.978], [5.872, 8.49, 10.016], [8.16, 8.385, 6.374], [6.358, 1.284, 12.104], [7.892, 1.328, 12.676], [10.125, 0.452, 6.322], [8.85, 5.644, 6.863], [1.712, 2.115, 10.639], [0.329, 9.528, 6.412], [9.65, 8.025, 9.761], [4.987, 1.571, 8.289], [9.762, 2.441, 11.266], [1.898, 6.915, 12.414], [9.874, 1.693, 7.294], [10.368, 10.422, 10.856], [5.898, 10.223, 12.062], [2.157, 7.042, 5.515], [6.478, 7.62, 12.485], [5.591, 8.702, 11.64], [2.459, 4.905, 10.785], [8.809, 8.633, 12.059], [5.635, 9.435, 7.705], [4.702, 1.822, 6.696], [6.578, 3.609, 8.591], [3.113, 8.473, 7.567], [1.677, 6.334, 10.911], [2.858, 0.977, 14.759], [1.97, 3.516, 8.602], [2.578, 3.431, 10.086], [10.328, 1.296, 8.779], [8.047, 4.34, 6.399], [5.539, 2.613, 9.425], [7.188, 3.207, 7.121], [5.518, 9.542, 6.092], [3.437, 2.172, 22.797], [10.436, 0.702, 24.19], [1.703, 7.574, 19.15], [6.933, 2.172, 22.802], [5.182, 4.66, 24.567], [5.188, 7.101, 24.618], [5.188, 8.829, 20.905], [5.189, 9.909, 24.563], [10.335, 8.896, 18.951], [5.828, 9.675, 16.072], [8.616, 0.852, 20.746], [3.421, 10.244, 20.489], [1.3, 3.07, 17.165], [10.456, 5.077, 20.573], [10.434, 4.7, 22.61], [10.431, 7.423, 22.805], [10.442, 9.951, 22.606], [8.638, 6.104, 20.477], [1.689, 9.906, 24.561], [5.109, 7.527, 19.065], [3.434, 4.701, 22.612], [3.428, 4.943, 20.509], [10.435, 2.175, 22.804], [6.901, 4.896, 20.561], [3.176, 1.008, 18.804], [3.435, 7.421, 22.808], [8.683, 4.66, 24.566], [5.442, 3.875, 17.137], [6.939, 7.419, 22.799], [1.657, 2.315, 19.262], [8.678, 7.592, 19.028], [3.345, 6.366, 19.028], [1.689, 1.848, 24.614], [3.438, 0.702, 24.189], [5.039, 2.321, 18.915], [8.681, 7.104, 24.625], [4.065, 8.364, 12.061], [8.665, 8.808, 20.885], [5.172, 3.626, 20.966], [3.441, 9.946, 22.607], [6.935, 5.953, 24.194], [8.683, 3.29, 23.092], [3.411, 3.543, 19.041], [1.693, 8.824, 20.834], [3.543, 8.9, 18.942], [8.696, 3.568, 20.959], [6.934, 0.704, 24.193], [8.684, 8.54, 23.09], [5.213, 0.862, 20.393], [1.682, 4.656, 24.566], [8.689, 9.912, 24.558], [5.307, 6.131, 20.524], [8.751, 2.334, 19.304], [1.684, 8.537, 23.09], [1.664, 0.856, 20.788], [7.001, 6.097, 18.421], [6.985, 1.849, 15.525], [5.183, 1.853, 24.62], [5.184, 3.292, 23.092], [5.188, 8.538, 23.091], [1.679, 7.098, 24.62], [6.936, 9.949, 22.609], [10.43, 5.952, 24.196], [6.93, 10.136, 20.44], [1.703, 3.579, 20.955], [1.686, 3.29, 23.09], [3.432, 5.951, 24.197], [1.634, 6.137, 20.776], [8.683, 1.852, 24.619], [6.936, 4.697, 22.611], [10.401, 10.251, 20.503], [1.586, 8.263, 17.175], [1.145, 0.244, 14.398], [10.046, 4.944, 15.444], [10.411, 1.19, 18.987], [6.905, 3.504, 19.087], [6.907, 8.684, 18.941], [0.093, 6.172, 18.69], [3.348, 6.454, 15.876], [4.733, 2.698, 15.008], [8.786, 3.701, 17.429], [10.287, 9.064, 16.609], [10.494, 3.721, 19.108], [9.122, 7.62, 17.042], [1.064, 0.187, 16.33], [7.191, 1.004, 18.65], [3.503, 10.025, 16.736], [10.494, 9.101, 14.766], [7.107, 4.604, 17.215], [4.07, 5.08, 14.993], [4.62, 7.241, 16.997], [3.097, 7.831, 14.561], [7.436, 4.981, 15.387], [8.794, 10.302, 16.751], [1.842, 5.635, 16.676], [6.967, 0.459, 16.686], [1.919, 9.582, 13.062], [0.304, 4.579, 17.183]]}, "structure_after_r2SCAN": {"cell_angstrom": [10.5, 10.5, 30.0], "elements": "Si O O O O Si Si O O O Si O Si O O Si Si O Si Si O O O O O O O Si O O Si O O O O O O O Si O Si Si O O Si O Si O O O O Si O O O O Si O O O Si O O Si O O Si O O Si Si Si O Hf Hf O O O O O O O O Hf O Hf O O O O O Hf O Hf O Hf O O O O O Hf Hf O O Hf Hf O O O O O Hf Hf O O O O Hf Hf O O O O Hf Hf O O O O Hf Hf O O Hf Hf O Hf Hf O O O Hf O Ta O O O O O Ta Pr O Ta O O O O Pr O Ta O O O O O O Ta O Ta", "tags": "00000101101101110010101010110010110000110110010101101101111000011010010022122212111111222121212112212111221211122211112212211211122222211221221111111111111111111111111111", "positions_angstrom": [[2.89, 8.423, 5.95], [7.888, 6.806, 6.299], [8.286, 2.009, 7.277], [9.665, 8.575, 5.802], [4.387, 8.602, 5.375], [9.068, 2.245, 12.671], [6.776, 9.222, 8.832], [4.162, 3.239, 10.063], [4.893, 1.176, 16.862], [8.072, 8.752, 7.968], [9.125, 9.365, 10.594], [8.642, 3.711, 13.194], [1.938, 3.24, 7.017], [6.333, 1.892, 10.577], [8.561, 6.389, 13.427], [9.3, 6.458, 9.855], [1.843, 8.073, 8.491], [3.144, 2.26, 6.538], [7.926, 7.257, 12.227], [1.388, 6.0, 6.492], [5.281, 2.12, 12.991], [4.971, 0.527, 5.785], [7.813, 10.069, 9.876], [1.742, 9.541, 5.593], [0.112, 5.841, 10.566], [8.966, 5.626, 8.487], [8.044, 6.349, 10.868], [8.559, 4.974, 14.194], [0.643, 9.047, 7.95], [0.4, 2.81, 6.713], [0.161, 1.472, 10.354], [2.182, 4.626, 6.254], [2.056, 7.708, 10.05], [10.272, 1.545, 13.564], [7.006, 9.18, 5.54], [5.868, 2.868, 6.229], [1.496, 6.551, 8.024], [10.315, 5.756, 6.195], [2.65, 8.234, 12.852], [5.875, 8.464, 9.987], [8.16, 8.385, 6.374], [6.258, 1.26, 12.083], [7.792, 1.261, 12.668], [10.125, 0.452, 6.322], [8.85, 5.644, 6.863], [1.657, 2.144, 10.664], [0.329, 9.528, 6.412], [9.647, 8.05, 9.762], [4.987, 1.571, 8.289], [9.634, 2.435, 11.156], [1.794, 6.922, 12.396], [9.874, 1.693, 7.294], [10.333, 10.441, 10.868], [5.783, 10.215, 11.985], [2.157, 7.042, 5.515], [6.374, 7.621, 12.459], [5.509, 8.687, 11.584], [2.414, 4.904, 10.793], [8.695, 8.678, 12.011], [5.635, 9.435, 7.705], [4.702, 1.822, 6.696], [6.578, 3.609, 8.591], [3.113, 8.473, 7.567], [1.615, 6.326, 10.896], [2.689, 1.015, 14.59], [1.97, 3.516, 8.602], [2.552, 3.436, 10.089], [10.328, 1.296, 8.779], [8.047, 4.34, 6.399], [5.524, 2.627, 9.419], [7.188, 3.207, 7.121], [5.518, 9.542, 6.092], [3.15, 2.03, 22.387], [10.149, 0.56, 23.78], [1.394, 7.411, 18.759], [6.646, 2.03, 22.392], [4.895, 4.517, 24.157], [4.901, 6.958, 24.208], [4.889, 8.676, 20.51], [4.902, 9.767, 24.154], [10.108, 8.718, 18.492], [5.768, 9.83, 15.426], [8.349, 0.69, 20.408], [3.164, 10.119, 20.091], [0.992, 2.787, 16.805], [10.146, 4.921, 20.194], [10.147, 4.558, 22.2], [10.144, 7.281, 22.395], [10.155, 9.809, 22.196], [8.347, 5.954, 20.164], [1.402, 9.764, 24.151], [4.794, 7.417, 18.752], [3.147, 4.558, 22.202], [3.128, 4.809, 20.107], [10.148, 2.032, 22.394], [6.645, 4.689, 20.083], [2.94, 0.89, 18.417], [3.148, 7.279, 22.398], [8.396, 4.517, 24.156], [5.012, 3.811, 16.94], [6.652, 7.277, 22.389], [1.368, 2.126, 18.888], [8.399, 7.345, 18.6], [3.072, 6.229, 18.608], [1.402, 1.706, 24.204], [3.15, 0.56, 23.779], [4.658, 2.252, 18.557], [8.394, 6.962, 24.215], [3.976, 8.337, 11.945], [8.423, 8.639, 20.435], [4.86, 3.452, 20.516], [3.154, 9.804, 22.197], [6.648, 5.811, 23.784], [8.396, 3.147, 22.682], [3.025, 3.431, 18.652], [1.386, 8.663, 20.446], [3.212, 8.78, 18.57], [8.413, 3.417, 20.551], [6.647, 0.562, 23.783], [8.397, 8.397, 22.68], [4.992, 0.684, 19.944], [1.395, 4.514, 24.156], [8.402, 9.77, 24.148], [5.044, 5.936, 20.106], [8.507, 2.126, 18.936], [1.397, 8.395, 22.68], [1.397, 0.686, 20.398], [6.905, 5.701, 18.05], [6.797, 2.289, 15.606], [4.896, 1.71, 24.21], [4.897, 3.149, 22.682], [4.901, 8.395, 22.681], [1.392, 6.956, 24.21], [6.648, 9.807, 22.199], [10.143, 5.81, 23.786], [6.695, 9.956, 20.012], [1.425, 3.426, 20.591], [1.399, 3.148, 22.68], [3.145, 5.809, 23.787], [1.341, 5.987, 20.343], [8.396, 1.71, 24.209], [6.649, 4.555, 22.201], [10.134, 10.053, 20.094], [1.391, 7.905, 16.709], [1.004, 0.223, 14.183], [9.826, 4.85, 15.191], [10.142, 0.974, 18.601], [6.633, 3.138, 18.702], [6.62, 8.42, 18.561], [-0.28, 6.006, 18.317], [2.977, 6.497, 15.755], [4.297, 2.788, 14.832], [8.596, 3.465, 17.124], [10.052, 8.929, 16.211], [10.258, 3.526, 18.784], [8.834, 7.549, 16.608], [0.985, -0.063, 16.09], [7.121, 0.612, 18.22], [3.458, 9.86, 16.343], [10.366, 9.044, 14.39], [6.844, 4.188, 16.775], [3.693, 5.164, 14.784], [4.388, 7.336, 16.686], [2.95, 7.961, 14.449], [7.182, 4.942, 15.089], [8.639, 10.282, 16.176], [1.621, 5.348, 16.509], [6.841, 0.526, 16.251], [1.862, 9.65, 12.831], [0.055, 4.348, 16.88]]}, "notes_on_the_results": {"known_limit": "Where our DFT code holds a lanthanide's 4f shell in the core, it uses pslibrary's PAW files with an added f projector. That projector was set by agreement with VASP, so a repeat in VASP isn't wholly independent. "}, "run_times": ["melt and quench of 2 cells with the learned potential PET-MAD, 64 runs (170 atoms): 3,091 to 5,997 s each on 4 vCPUs (AMD EPYC, Intel Xeon).", "r²SCAN relaxation in our DFT code, 128 runs (170 atoms): 136 to 836 s each on 16 vCPUs (AMD EPYC, Intel Xeon).", "HSE06 single point in our DFT code, 4 runs (170 atoms): 491 to 578 s each on 16 vCPUs (AMD EPYC)."]}